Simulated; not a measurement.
{"formula": "HfZr3Cu2", "space_group": "P4mm", "property": "Bader charges", "method": {"name": "r²SCAN, with Bader's analysis of the density", "program": "our DFT code", "known_error": "In our tests on over 100 crystals, our DFT code's and VASP's mean charges of an element differed by 0.01 e in the median, and by about 0.3 e at most, in perchlorates, where our DFT code's match a calculation with all the electrons."}, "notes": ["A Bader charge is not an oxidation state: in a salt it's usually smaller, and in an alloy it also counts how the atoms share the space.", "Our own script averages the atoms' charges, and gives any maximum of the density on a bond between two like atoms of a non-metal or metalloid to those atoms.", "Electrons between the atoms, as in an electride, count as an atom's unless the density has a maximum there.", "The values leave out spin–orbit coupling."], "caution": "Some of these results are doubtful; see the notes after them.", "values": {"mean_charges_e": {"Hf": null, "Zr": null, "Cu": -1.25}, "mean_basin_volumes_Å3": {"Hf": 18.7, "Zr": 18.2, "Cu": 19.5}, "electrons_outside_the_atoms_per_formula_unit": null}, "structure": {"cell": {"a": 3.203, "c": 11.184}, "sites": [["Hf", "1a", 0, 0, 0], ["Zr", "1a", 0, 0, 0.3062], ["Zr", "1b", 0.5, 0.5, 0.4999], ["Zr", "1b", 0.5, 0.5, 0.8109], ["Cu", "1a", 0, 0, 0.6537], ["Cu", "1b", 0.5, 0.5, 0.1458]], "relaxed_in": "r²SCAN", "starting_structure": "a calculated one, made by putting other elements into a structure from the Materials Project or the Crystallography Open Database and relaxing it with the learned potential PET-OMat"}, "ground_state": {"method": "r²SCAN", "program": "our DFT code", "energy_above_hull_meV_per_atom": 0, "magnetic_order": "none"}, "notes_on_the_results": {"notes": ["The density has maxima away from the nuclei, whose 0.45 electrons per formula unit belong to no atom.", "Some are so faint that a small change of the density could remove them. Hf has +0.63 e with them and about +0.52 without and Zr has +0.77 e with them and about +0.66 without, so these charges are not settled."]}, "run_times": {"this_property": ["Our DFT code, r²SCAN single point with Bader charges (6 atoms, 726 k-points): 51 s on 4 vCPUs (AMD EPYC)."]}}